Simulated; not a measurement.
{"formula": "Ag3AuS2", "space_group": "R32", "property": "band gap", "method": {"name": "HSE06, without phonons or spin–orbit coupling, but for the values that name the coupling", "program": "dft", "known_error": "In our tests on 80 compounds of Cu or Ag, HSE06 missed the measured gap by 0.35 eV on average, and was usually too narrow."}, "notes": ["HSE06's band edges were sought on its k-mesh, at points where the ground state's bands lie at or near their edges, and where its own levels pointed to a narrower gap. So a place that symmetry doesn't fix is usually taken from those bands, and is only rough.", "The change that spin–orbit coupling makes to the gap is from HSE06 made self-consistent with it.", "Coordinates of k are in the reciprocal axes of the conventional cell."], "values": {"band_gap_eV": 2.09, "gap_type": "indirect", "valence_top_at": "near k = (0, 0, 0.63)", "conduction_bottom_at": "near k = (0.11, 0, 0)", "least_direct_gap_eV": 2.45, "least_direct_gap_at": "near k = (0.01, 0.08, 0.06)", "band_gap_with_spin_orbit_eV": 2.08, "least_direct_gap_with_spin_orbit_eV": 2.39}, "structure": {"cell": {"a": 7.599, "c": 8.558}, "sites": [["Ag", "9d", 0.6073, 0, 0], ["Au", "3a", 0, 0, 0], ["S", "6c", 0, 0, 0.2684]], "relaxed_in": "r²SCAN", "starting_structure": "a calculated one from the Alexandria database"}, "ground_state": {"method": "r²SCAN", "program": "dft", "energy_above_hull_meV_per_atom": 21, "band_gap_eV": 1.4, "band_gap_with_spin_orbit_eV": 1.39, "magnetic_order": "none"}, "notes_on_the_results": {"notes": ["The remaining notes are on the crystal's structure and ground state.", "Another structure of this formula, one from the Materials Project in space group I4_132, lies 15 meV per atom below the crystal."]}, "run_times": {"this_property": ["HSE06 single point with band energies, 2 runs (6 atoms): 23 s (32 k-points, bands at 3 k-points) and 1.9 min (5×5×5 k-mesh, bands at 4 k-points) on 16 vCPUs.", "HSE06+SOC single point with band energies (6 atoms, 32 k-points, bands at 3 k-points): 1.9 min on 16 vCPUs (AMD EPYC).", "Together these used 66 vCPU-minutes."]}}